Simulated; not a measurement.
{"step": "Zr(CH3)(Cp)* → Zr(Cp)* + CH3*", "abbreviations": {"Cp": "cyclopentadienyl, C5H5"}, "face": "D0₂₃-ZrAl₃(110)", "about": "Part of a network of reactions for the thermal atomic layer deposition of ZrAl3 on itself. The slab was cut from the crystal at rev-vdW-DF2's lattice (a = 4.007, c = 17.296 Å), and is 8.6 Å thick, with its lowest 57% of atoms held and Al outermost. In rev-vdW-DF2 it had the lowest surface energy of 26 endings of 5 low-index faces that aren't polar, each in its smallest cell, at chemical potentials midway between those of the film's equilibria with its two neighbouring solids. In rev-vdW-DF2's tests of this slab with Cl, CO and an adatom, a finer k-mesh than the energies' moved an energy of adsorption by up to 0.03 eV (1.9%), a wider cell (where the site was the same) by 0.01 eV (0.7%), and more held layers by 0.05 eV (3.6%), where the percentages are of those energies' mean size. The film is taken to be this form of the crystal, though it may grow in another, or be amorphous.", "method": "Plane-wave PAW DFT in our DFT code. rev-vdW-DF2 made the structures and vibrations, from starts that learned potentials proposed, and r²SCAN+rVV10, optB88-vdW and RPBE are single points on those structures. optB88-vdW is close kin to rev-vdW-DF2, so their agreement shows little, and RPBE has no dispersion, so it binds large fragments too weakly. A star marks what is adsorbed. Each fragment is alone in its cell on a clean face, where a film that grows is crowded and rough. Energies are electronic, with no zero-point energy unless they say so. The slab is Al66Zr18, with its lowest 48 atoms held, in a cell of 1.47 nm² by 27.5 Å, with a dipole correction. Its k-mesh is 2×2 shifted for structures and 3×3 shifted for energies, which are extrapolated from a Gaussian smearing of 0.2 eV. Each energy had a search for lower electronic states. rev-vdW-DF2's also tested for a magnet, and the other methods have spin only where it found one. Wavenumbers are with the slab held still, so by the reduced mass the stretch of a bond to one of its atoms is too low, by up to about half where that atom is much the lighter. Reactants and products are each at their lowest found, and apart, from runs that aren't among those timed here. Atoms count as bonded within 1.22 times the sum of their covalent radii plus 0.1 Å, and hollows of different stacking aren't told apart.", "search": "The learned potential PET-MAD began 18 scans and 40 guesses with the bonds half made, and refined the lowest, which it also tried at 24 other places. Another learned potential climbed from 32 copies of the lowest tops. DFT tried 2 of the lowest paths, and a lower one may exist. Moves between sites and conformers are taken to be faster than the step. One calculator jumped between all these structures, which is the likely cause of any warning on its trajectory's energy.", "known_errors": ["Against 15 barriers of small molecules on Ru, Rh, Ir and NiAl, derived from measurements (three are those of functionals that match molecular beams, one of them RPBE), the mean absolute error was 0.41 eV (46% of the mean size) in rev-vdW-DF2, 0.50 (55%) in r²SCAN+rVV10, 0.35 (39%) in optB88-vdW and 0.16 (18%) in RPBE. On average rev-vdW-DF2 put the 7 from the gas 0.56 eV (77%) too low, the 5 splittings on the surface 0.29 eV (31%) too low and the 3 recombinations 0.28 eV (22%) too high. In rev-vdW-DF2, 29 differences between them of over 0.2 eV (0.87 on average) were 58% off, and 86% had the right sign. So rev-vdW-DF2 missed our pass mark (0.2 eV and 25%, with differences under 50% off and 85% right in sign). RPBE met it. Trends between faces are barely tested. No measured case had a halogen, a precursor or a large ligand, or was on Mo or a silicide.", "In all 26 whole reactions that were checked against tabulated enthalpies (of metal halides, carbonyls and RuO₄), all four methods put the way from the gaseous precursor to the film too far uphill, by a mean 1.6 to 1.9 eV a molecule (47% to 57% of the mean size). Their spread doesn't show this error, and how it's shared among the steps is unknown.", "A random 162 steps were searched again on PET-MAD alone, about three times as hard and from another seed. In rev-vdW-DF2 its top was over 0.1 eV lower (about 14% of a typical barrier) in 24, and that much higher in 11. Only 10 of the lower ones were converged saddles that lead to the products, and those were at most 0.5 eV lower.", "As a test of the program alone, VASP made r²SCAN+rVV10 single points on the same structures for 1099 steps of smaller fragments without spin. Its barriers differed from our DFT code's by a mean 0.004 eV (0.6% of their mean size), and by at most 0.03."], "outcome": "The top is a saddle that was converged on DFT's forces, with a negative curvature along its mode. DFT relaxations from its two sides gave the structures before and after it. Those could stop at 0.05 eV/Å, so either may be a shelf and no true minimum.", "top_above_the_reactants_eV": {"rev-vdW-DF2": 0.49, "r²SCAN+rVV10": 0.58, "optB88-vdW": 0.44, "RPBE": 0.38, "range": "0.20 eV, 42% of their mean size (0.14 eV without RPBE)"}, "reaction_energy_eV": {"rev-vdW-DF2": -0.08, "r²SCAN+rVV10": 0.01, "optB88-vdW": -0.13, "RPBE": -0.31, "range": "0.32 eV, 242% of their mean size (0.14 eV without RPBE)", "signs": "too near zero to tell"}, "rates": {"about": "By transition-state theory, at kT/h over the highest in free energy of the top and the two sides, with no tunnelling, diffusion or count of equivalent paths. Where two fragments meet, a constant is per site, and is to be multiplied by both coverages. The adsorbate's atoms vibrate harmonically on a rigid slab, with imaginary modes and those under 50 cm⁻¹ raised to that, which understates the entropy of what is loosely bound.", "°C": [200, 300, 400], "forward": {"rev-vdW-DF2_zero_point_change_to_the_top_eV": -0.02, "rev-vdW-DF2_prefactor_over_the_top_at_300_°C_per_s": "2.4e+13", "log10_rate_constant_per_s": {"rev-vdW-DF2": [8.3, 9.2, 9.9], "r²SCAN+rVV10": [7.3, 8.4, 9.2], "optB88-vdW": [8.8, 9.6, 10.2], "RPBE": [9.5, 10.2, 10.7], "range": [2.2, 1.8, 1.5], "range_without_RPBE": [1.5, 1.2, 1.0]}}, "backward": {"rev-vdW-DF2_zero_point_change_to_the_top_eV": -0.01, "rev-vdW-DF2_prefactor_over_the_top_at_300_°C_per_s": "1.5e+12", "log10_rate_constant_per_s": {"rev-vdW-DF2": [6.2, 7.2, 8.0], "r²SCAN+rVV10": [6.1, 7.2, 7.9], "optB88-vdW": [6.2, 7.2, 8.0], "RPBE": [4.9, 6.2, 7.1], "range": [1.3, 1.0, 0.9], "range_without_RPBE": [0.1, 0.0, 0.1]}}}, "in_rev-vdW-DF2": {"apart": {"Zr(CH3)(Cp)*": "Zr to 5 Al; C to 1 Al", "Zr(Cp)*": "Zr to 5 Al", "CH3*": "C to 1 Al"}, "along_the_path": {"before": {"eV_against_the_top_on_the_structures_mesh": -0.48, "parting_Zr1–C2_Å": 2.46, "bonded": "Zr to 5 Al; C to 1 Al"}, "top": {"eV_against_the_top_on_the_structures_mesh": 0.0, "parting_Zr1–C2_Å": 3.48, "bonded": "Zr to 5 Al and 1 Zr; C to 1 Al"}, "after": {"eV_against_the_top_on_the_structures_mesh": -0.13, "parting_Zr1–C2_Å": 4.13, "bonded": "Zr to 5 Al and 1 Zr; C to 1 Al"}}, "at_the_top": {"bonds_to_the_slab_Å": {"Zr1–Al(s)": [2.77, 2.89, 2.89, 2.95, 2.99], "Zr1–Zr(s)": [3.85], "C2–Al(s)": [2.05]}, "own_bonds_Å": {"Zr1–C6": 2.54, "Zr1–C8": 2.53, "C6–C8": 1.42, "Zr1–C10": 2.5, "C8–C10": 1.43, "Zr1–C12": 2.48, "C10–C12": 1.42, "Zr1–C14": 2.51, "C6–C14": 1.42, "C12–C14": 1.42}, "bader_charge_e": -0.02, "bader_charges_e": {"Zr1": 1.2, "C2": -0.66, "C6": -0.14, "C8": -0.17, "C10": -0.16, "C12": -0.17, "C14": -0.14}, "work_function_eV": {"clean": 4.21, "with_it": 4.04}, "d_band_centre_of_the_bonded_atoms_when_clean_eV": 1.24, "largest_move_of_a_slab_atom_Å": 0.37, "wavenumbers_cm-1": "80i 43 52 61 77 102 115 129 155 284 295 310 414 577 593 595 629 762 771 780 820 825 858 870 995 998 1046 1049 1109 1122 1243 1345 1352 1390 1397 1413 1418 2928 3005 3035 3119 3123 3137 3148 3153", "structure_Å": "Zr1 0.00 0.00 1.27; C2 -1.08 3.14 2.30; H3 -0.36 2.75 3.04; H4 -1.04 4.24 2.35; H5 -2.09 2.82 2.58; C6 -1.15 -1.42 3.04; H7 -2.08 -1.93 2.80; C8 0.15 -1.96 2.87; H9 0.39 -2.98 2.55; C10 1.10 -0.98 3.29; H11 2.18 -1.11 3.31; C12 0.37 0.16 3.72; H13 0.80 1.08 4.10; C14 -1.02 -0.11 3.57; H15 -1.83 0.56 3.80; Zr(s) 1.77 2.13 -1.40; Al(s) -0.13 0.07 -1.50; Al(s) -2.58 0.50 0.08; Al(s) -0.68 2.75 0.33; Al(s) 0.46 -2.47 -0.28; Al(s) 2.44 -0.47 -0.19"}}, "run_times": ["a search for a fragment's poses with the learned potential PET-MAD (99 atoms): 1,359 s on 16 vCPUs (Intel Xeon).", "a search for a step's saddles with the learned potential PET-MAD (99 atoms): 1,407 s on 16 vCPUs (AMD EPYC).", "rev-vdW-DF2 search for a saddle and its ends in our DFT code, with the learned potential PET-MAD choosing the steps (99 atoms): 601 s on 16 vCPUs (AMD EPYC).", "rev-vdW-DF2 relaxation of a slab in our DFT code (84 atoms): 34 s on 16 vCPUs (Intel Xeon).", "rev-vdW-DF2 single point on a slab in our DFT code, with a search for lower electronic states, 3 runs (84 to 99 atoms): 20 to 391 s each on 16 vCPUs (AMD EPYC).", "r²SCAN+rVV10 single point on a slab in our DFT code, with a search for lower electronic states, 2 runs (84 to 99 atoms): 112 to 422 s each on 16 vCPUs (AMD EPYC, Intel Xeon).", "optB88-vdW single point on a slab in our DFT code, with a search for lower electronic states, 2 runs (84 to 99 atoms): 71 to 175 s each on 16 vCPUs (AMD EPYC, Intel Xeon).", "RPBE single point on a slab in our DFT code, with a search for lower electronic states, 2 runs (84 to 99 atoms): 30 to 40 s each on 16 vCPUs (AMD EPYC).", "searches for saddles and their ends with a learned potential, and not DFT (99 atoms): 39 s on one shared H100.", "rev-vdW-DF2 force constants of an adsorbate by finite differences in our DFT code, 3 runs (99 atoms): 357 to 589 s each on 16 vCPUs (AMD EPYC, Intel Xeon)."]}